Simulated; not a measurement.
{"formula": "MoMn2P12", "space_group": "C2/c", "property": "phonon spectrum", "method": {"name": "harmonic phonons by finite displacements in r²SCAN", "program": "The DFT code for the forces and phonopy 4.13 for the interpolation, with our own scripts for the force constants and sums", "known_error": "In our tests of r²SCAN on insulators without moments, the highest optical frequency at Γ, without any longitudinal shift, was typically 1.3% from the measured one (91 crystals) and the entropy at 298 K 1.2% (62), with nine in ten within about 6 and 4%, but one soft polar mode was 30% too low."}, "notes": ["The force constants are from frozen waves at 6 distinct wavevectors, on a superlattice that is at least 11 Å across.", "The sums over the modes are given whether or not the crystal survives to each temperature, and leave out anharmonicity and thermal expansion.", "An instability between the calculated wavevectors could be missed, as could a weak one to a uniform strain.", "The Debye temperature is that of a Debye spectrum with the same mean frequency, and can lie far from the usual one, which rests on the sound waves.", "The dispersion's lines are in the reciprocal axes of the conventional cell, and run from Γ up to the wave that doubles the primitive cell. A point with * is interpolated, which is least sure for the lowest branches, and can make a real mode imaginary. Without the LO–TO splitting, its longitudinal modes may be too low at ζ = 0, and any interpolated point is less sure.", "Wavevectors q are in the reciprocal axes of the conventional cell."], "caution": "Some of these results are doubtful; see the notes after them.", "values": {"has_imaginary_modes": false, "highest_frequency_cm-1": 531, "optical_frequencies_at_gamma_cm-1": [158, 166, 172, 176, 190, 190, 202, 205, 207, 207, 211, 212, 214, 217, 218, 225, 231, 235, 238, 245, 247, 254, 256, 257, 261, 262, 264, 266, 266, 276, 283, 289, 293, 297, 300, 304, 312, 314, 318, 321, 321, 322, 325, 331, 348, 352, 352, 356, 358, 361, 370, 376, 378, 379, 380, 387, 388, 397, 397, 399, 399, 401, 403, 410, 410, 413, 417, 425, 428, 451, 452, 454, 457, 462, 465, 465, 468, 470, 473, 475, 480, 506, 511, 518, 518, 522, 530], "frequencies_at_zone_boundary_cm-1": {"q = (0, 0, 1/2)": [89, 89, 99, 99, 138, 138, 190, 190, 194, 194, 204, 204, 209, 209, 220, 220, 223, 223, 233, 233, 233, 233, 238, 238, 249, 249, 254, 254, 269, 269, 275, 275, 281, 281, 284, 284, 296, 296, 310, 310, 316, 316, 320, 320, 334, 334, 339, 339, 357, 357, 361, 361, 371, 371, 376, 376, 380, 380, 384, 384, 392, 392, 400, 400, 402, 402, 413, 413, 416, 416, 428, 428, 451, 451, 455, 455, 464, 464, 468, 468, 470, 470, 478, 478, 508, 508, 518, 518, 529, 529], "q = (1, 0, 1/2)": [111, 111, 119, 119, 153, 153, 168, 168, 176, 176, 189, 189, 203, 203, 221, 221, 229, 229, 231, 231, 242, 242, 249, 249, 254, 254, 256, 256, 264, 264, 273, 273, 281, 281, 287, 287, 291, 291, 307, 307, 316, 316, 322, 322, 328, 328, 336, 336, 357, 357, 362, 362, 368, 368, 375, 375, 386, 386, 389, 389, 395, 395, 403, 403, 406, 406, 410, 410, 416, 416, 425, 425, 450, 450, 455, 455, 463, 463, 466, 466, 475, 475, 479, 479, 510, 510, 516, 516, 525, 525], "q = (1, 0, 0)": [112, 113, 121, 126, 130, 132, 161, 165, 178, 182, 183, 204, 211, 212, 214, 224, 224, 230, 231, 238, 238, 243, 244, 247, 251, 252, 257, 265, 266, 268, 273, 276, 284, 286, 289, 291, 294, 300, 301, 310, 310, 314, 319, 320, 322, 322, 324, 338, 355, 358, 360, 366, 370, 370, 376, 380, 381, 388, 391, 391, 392, 399, 400, 406, 406, 409, 411, 413, 415, 417, 418, 422, 448, 452, 454, 460, 461, 464, 467, 468, 468, 475, 478, 485, 506, 511, 516, 521, 525, 527], "q = (1/2, 1/2, 0)": [144, 146, 154, 159, 175, 186, 189, 190, 191, 193, 196, 204, 205, 208, 212, 213, 216, 217, 219, 222, 229, 232, 239, 242, 242, 247, 254, 264, 266, 270, 272, 274, 278, 278, 290, 292, 300, 301, 306, 310, 310, 317, 321, 325, 325, 338, 340, 341, 346, 347, 355, 358, 367, 369, 371, 373, 374, 382, 387, 389, 391, 394, 399, 400, 402, 403, 408, 412, 413, 419, 422, 423, 450, 450, 454, 455, 464, 464, 466, 468, 477, 480, 481, 483, 509, 510, 516, 518, 520, 520], "q = (1/2, 1/2, 1/2)": [157, 160, 163, 167, 171, 172, 178, 182, 187, 194, 200, 204, 205, 207, 212, 212, 213, 221, 224, 229, 230, 234, 236, 243, 246, 249, 252, 255, 267, 268, 273, 275, 278, 287, 289, 292, 294, 300, 304, 304, 309, 315, 318, 323, 324, 331, 334, 345, 351, 355, 355, 359, 362, 371, 374, 375, 383, 384, 386, 387, 390, 392, 395, 397, 402, 407, 408, 415, 416, 418, 419, 421, 449, 449, 458, 458, 460, 461, 465, 467, 476, 481, 482, 482, 511, 514, 514, 515, 518, 521]}, "dispersion_cm-1": {"(ζ, 0, 0)": {"ζ = 0": [0, 0, 0, 158, 166, 172, 176, 190, 190, 202, 205, 207, 207, 211, 212, 214, 217, 218, 225, 231, 235, 238, 245, 247, 254, 256, 257, 261, 262, 264, 266, 266, 276, 283, 289, 293, 297, 300, 304, 312, 314, 318, 321, 321, 322, 325, 331, 348, 352, 352, 356, 358, 361, 370, 376, 378, 379, 380, 387, 388, 397, 397, 399, 399, 401, 403, 410, 410, 413, 417, 425, 428, 451, 452, 454, 457, 462, 465, 465, 468, 470, 473, 475, 480, 506, 511, 518, 518, 522, 530], "ζ = 1/2*": [60, 65, 99, 140, 149, 156, 169, 178, 183, 184, 197, 197, 208, 212, 217, 223, 227, 228, 231, 234, 240, 242, 244, 245, 248, 249, 257, 261, 262, 267, 268, 274, 282, 282, 289, 294, 294, 298, 303, 310, 313, 315, 321, 323, 323, 325, 335, 336, 354, 357, 359, 362, 362, 373, 375, 379, 380, 385, 388, 389, 395, 396, 400, 401, 405, 406, 409, 411, 413, 419, 423, 425, 449, 452, 454, 459, 461, 463, 466, 469, 469, 475, 479, 480, 506, 511, 517, 521, 521, 529], "ζ = 1": [112, 113, 121, 126, 130, 132, 161, 165, 178, 182, 183, 204, 211, 212, 214, 224, 224, 230, 231, 238, 238, 243, 244, 247, 251, 252, 257, 265, 266, 268, 273, 276, 284, 286, 289, 291, 294, 300, 301, 310, 310, 314, 319, 320, 322, 322, 324, 338, 355, 358, 360, 366, 370, 370, 376, 380, 381, 388, 391, 391, 392, 399, 400, 406, 406, 409, 411, 413, 415, 417, 418, 422, 448, 452, 454, 460, 461, 464, 467, 468, 468, 475, 478, 485, 506, 511, 516, 521, 525, 527]}, "(0, ζ, 0)": {"ζ = 0": [0, 0, 0, 158, 166, 172, 176, 190, 190, 202, 205, 207, 207, 211, 212, 214, 217, 218, 225, 231, 235, 238, 245, 247, 254, 256, 257, 261, 262, 264, 266, 266, 276, 283, 289, 293, 297, 300, 304, 312, 314, 318, 321, 321, 322, 325, 331, 348, 352, 352, 356, 358, 361, 370, 376, 378, 379, 380, 387, 388, 397, 397, 399, 399, 401, 403, 410, 410, 413, 417, 425, 428, 451, 452, 454, 457, 462, 465, 465, 468, 470, 473, 475, 480, 506, 511, 518, 518, 522, 530], "ζ = 1/2*": [136, 147, 163, 167, 169, 172, 188, 190, 190, 197, 201, 203, 203, 207, 208, 212, 213, 217, 223, 224, 226, 235, 242, 245, 245, 256, 257, 263, 263, 265, 271, 275, 279, 281, 291, 295, 296, 301, 303, 307, 308, 317, 320, 322, 327, 332, 342, 344, 345, 352, 356, 357, 360, 369, 372, 375, 377, 382, 387, 388, 388, 396, 397, 401, 401, 405, 408, 412, 415, 419, 422, 422, 449, 451, 454, 455, 463, 464, 466, 468, 476, 480, 482, 482, 509, 510, 516, 517, 519, 521], "ζ = 1": [112, 113, 121, 126, 130, 132, 161, 165, 178, 182, 183, 204, 211, 212, 214, 224, 224, 230, 231, 238, 238, 243, 244, 247, 251, 252, 257, 265, 266, 268, 273, 276, 284, 286, 289, 291, 294, 300, 301, 310, 310, 314, 319, 320, 322, 322, 324, 338, 355, 358, 360, 366, 370, 370, 376, 380, 381, 388, 391, 391, 392, 399, 400, 406, 406, 409, 411, 413, 415, 417, 418, 422, 448, 452, 454, 460, 461, 464, 467, 468, 468, 475, 478, 485, 506, 511, 516, 521, 525, 527]}, "(0, 0, ζ)": {"ζ = 0": [0, 0, 0, 158, 166, 172, 176, 190, 190, 202, 205, 207, 207, 211, 212, 214, 217, 218, 225, 231, 235, 238, 245, 247, 254, 256, 257, 261, 262, 264, 266, 266, 276, 283, 289, 293, 297, 300, 304, 312, 314, 318, 321, 321, 322, 325, 331, 348, 352, 352, 356, 358, 361, 370, 376, 378, 379, 380, 387, 388, 397, 397, 399, 399, 401, 403, 410, 410, 413, 417, 425, 428, 451, 452, 454, 457, 462, 465, 465, 468, 470, 473, 475, 480, 506, 511, 518, 518, 522, 530], "ζ = 1/4*": [45, 51, 72, 129, 140, 179, 185, 190, 195, 196, 206, 206, 207, 212, 213, 214, 219, 222, 227, 229, 235, 240, 242, 245, 248, 248, 259, 259, 265, 267, 270, 271, 278, 284, 284, 291, 295, 298, 308, 311, 315, 317, 320, 321, 328, 330, 334, 344, 355, 356, 358, 361, 362, 371, 375, 378, 379, 382, 384, 388, 394, 396, 397, 400, 402, 402, 411, 412, 414, 417, 426, 429, 451, 451, 454, 457, 463, 464, 466, 468, 470, 472, 476, 479, 507, 510, 518, 520, 522, 531], "ζ = 1/2": [89, 89, 99, 99, 138, 138, 190, 190, 194, 194, 204, 204, 209, 209, 220, 220, 223, 223, 233, 233, 233, 233, 238, 238, 249, 249, 254, 254, 269, 269, 275, 275, 281, 281, 284, 284, 296, 296, 310, 310, 316, 316, 320, 320, 334, 334, 339, 339, 357, 357, 361, 361, 371, 371, 376, 376, 380, 380, 384, 384, 392, 392, 400, 400, 402, 402, 413, 413, 416, 416, 428, 428, 451, 451, 455, 455, 464, 464, 468, 468, 470, 470, 478, 478, 508, 508, 518, 518, 529, 529]}}, "density_of_states": {"bin_width_cm-1": 40, "percent_of_modes": [0, 0, 1, 3, 8, 13, 12, 11, 10, 14, 9, 12, 6, 2]}, "mean_frequency_cm-1": 330, "mean_frequency_by_element_cm-1": {"Mo": 221, "Mn": 326, "P": 340}, "debye_temperature_of_the_mean_frequency_K": 634, "widest_gap_cm-1": 21, "branch_groups": [{"branches": 72, "range_cm-1": [0, 430], "kinetic_energy_percent": {"P": 76, "Mn": 15}}, {"branches": 12, "range_cm-1": [446, 485], "kinetic_energy_percent": {"P": 96}}, {"branches": 6, "range_cm-1": [506, 531], "kinetic_energy_percent": {"P": 91}}], "zero_point_energy_meV_per_atom": 61.4, "vibrational_free_energy_meV_per_atom": {"50 K": 61, "100 K": 61, "200 K": 54, "298 K": 40, "600 K": -41, "1000 K": -206}, "vibrational_entropy_J_per_K_mol_atoms": {"50 K": 0.3, "100 K": 2.6, "200 K": 10.3, "298 K": 17.6, "600 K": 33.0, "1000 K": 45.3}, "isochoric_heat_capacity_J_per_K_mol_atoms": {"50 K": 1.1, "100 K": 6.5, "200 K": 15.9, "298 K": 20.0, "600 K": 23.6, "1000 K": 24.4}, "isochoric_specific_heat_at_298_K_J_per_g_K": 0.52, "mean_on_site_force_constant_N_per_m": {"Mo": 298, "Mn": 376, "P": 232}, "rms_displacement_along_one_axis_at_298_K_Å": {"Mo": 0.048, "Mn": 0.048, "P": 0.06}, "rms_displacement_along_one_axis_at_0_K_Å": {"Mo": 0.03, "Mn": 0.033, "P": 0.043}, "rms_displacement_by_axis_at_298_K_Å": {"Mo": {"a": 0.047, "b": 0.047, "c": 0.049}, "Mn": {"a": 0.048, "b": 0.048, "c": 0.048}, "P": {"a": 0.061, "b": 0.06, "c": 0.06}}}, "structure": {"cell": {"a": 15.977, "b": 5.72, "c": 10.572, "beta": 115.95}, "sites": [["Mo", "4e", 0, 0.1952, 0.25], ["Mn", "8f", 0.1806, 0.3093, 0.0458], ["P", "8f", 0.0332, 0.4548, 0.9266], ["P", "8f", 0.0616, 0.1399, 0.6668], ["P", "8f", 0.1165, 0.0518, 0.5046], ["P", "8f", 0.1532, 0.325, 0.241], ["P", "8f", 0.1781, 0.3239, 0.8366], ["P", "8f", 0.2271, 0.323, 0.5751]], "relaxed_in": "r²SCAN", "starting_structure": "a calculated one from the Materials Project"}, "ground_state": {"method": "r²SCAN", "program": "dft", "energy_above_hull_meV_per_atom": 11, "magnetic_order": "none"}, "notes_on_the_results": {"notes": ["With so small a gap the electrons are smeared by 0.15 eV, as a metal's are, which can put some of them across it.", "The band gap in r²SCAN is too small for Born charges, so the LO–TO splitting is left out near Γ, and the top of each band of modes may be too low. So may the highest frequency, and any gap between the bands may be too wide or not be real.", "The zone's boundary is listed only where a wave doubles the cell. The softest mode there has 64% of its kinetic energy on P, 20% on Mn and 16% on Mo, and moves the atoms mostly along b.", "The remaining notes are on the crystal's structure and ground state.", "In r²SCAN, a gap as narrow as this crystal's is often half the real one, or less."]}, "run_times": {"this_property": ["r²SCAN single point, 209 runs: from 20 s (30 atoms, 128 k-points) to 1.8 min (60 atoms, 64 k-points) on 16 vCPUs, summing to 3.8 h.", "phonopy, phonon spectrum and thermal properties from given force constants (30 atoms): 5 s on 4 vCPUs (Intel Xeon).", "phonopy, phonon density of states from given force constants (30 atoms): 2 s on 4 vCPUs (Intel Xeon).", "phonopy, phonon dispersion from given force constants (30 atoms): 2 s on 4 vCPUs (Intel Xeon).", "Together these used 61 vCPU-hours."]}}